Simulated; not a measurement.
{"title": "Diffusion of Si through ZrC, by C vacancies", "series": ["Guests in ZrC, on the C site", "Si in conducting carbides, on a non-metal's site"], "method": "Plane-wave PAW DFT in our DFT code, in a neutral periodic cell of the ideal crystal, of fixed size, at 0 K, with no zero-point energy or spin–orbit coupling. The learned potential PET-OMat-S 1.0 proposed starting structures, and gives none of the values. r²SCAN relaxed them with quicker settings: a 2×2×2 k-mesh, a smearing of 0.2 eV, coarser grids, larger cores for a host's late metals, and plane waves that fade out around 390 eV. r²SCAN's energies are single points at those structures, on a 5×5×5 mesh (interpolated from a coarser one) with that cutoff at 390 eV and a search for lower electronic and magnetic states, and are extrapolated from a smearing of 0.1 eV to none. PBEsol, RPBE and optB86b-vdW gave single points on the coarse mesh, with spin only where r²SCAN has moments and with those structures stretched to each one's own lattice, and take r²SCAN's correction for the mesh. HSE06 did likewise at r²SCAN's lattice, for r²SCAN's lowest form and highest saddle alone, though a hybrid on so coarse a mesh is unreliable in a conductor.", "search": "The potential found 10 forms and tried 47 paths between them. r²SCAN then made 14 relaxations, screened the saddles that could matter by single points, and made 7 climbing-image elastic bands, from bent starts. No saddle's vibrations were calculated. The search allows one vacancy, within 6.0 Å of the guest, and at most one host atom on a wrong site, so it leaves out clusters of vacancies. This is diffusion through the perfect lattice, while in a real film grain boundaries are often much faster.", "definitions": "The migration barrier is the highest saddle of the lowest path found on which the guest can travel without end, over the defect's lowest form. The pair has to travel as a whole, so the vacancy must also get round the guest, or leave it and come back. A binding energy is positive where the two attract. The activation energies are the highest saddle over the lone guest on its site, with and without the cost of making the vacancy, and hold at low temperature while few guests are paired. But where a vacancy costs less than the binding energy, most guests on these sites are paired in equilibrium, so the one with equilibrium vacancies counts from the pair, and equals the migration barrier. Clusters aren't allowed for. A guest that prefers another sort of site has to pay that difference too. A removed host atom goes to a reservoir at either of two limits. Each is where the host meets that pure element (hexagonal close-packed Zr; diamond) or, if that comes first, where the other element's vacancies cost nothing. Each method has its own limits, which are named as in r²SCAN. These are outer bounds, which ignore antisites, the host's other compounds and any that the guest would form. A relaxation volume is by how much the defect would swell a free crystal, and directions are on the conventional cell's three axes.", "known_errors": "Against measurements, the main method's activation energies with equilibrium vacancies, taken at a pure element's chemical potential or midway between the two and not at these records' narrower limits, were 51% off on average (2.25 eV, and at worst 101% too high, for Mo in MoSi₂) for 10 cases in TiC, ZrC, NbC, NiAl, MoSi₂, TiSi₂, CoSi₂ and TiN, and 9 were too high. That misses our mark for the values. The other functionals erred alike. The cell's size and the search's limits explain a part. The rest, which wasn't tested, is probably that real samples are off stoichiometry, and diffuse by clusters of defects or along boundaries. So diffusion in a real film may be many decades faster. The barrier wasn't checked apart from the other terms. In tests, a final mesh 1.6 times as dense moved 9 barriers by 0.01 eV on average (0.4% of their size, and 0.03 eV at most), and 21 vacancies' formation energies by 0.03 eV on average (1.4% of their size, and 0.13 eV at most). Cells of twice the size moved 14 barriers by 0.09 eV on average (3.0% of their size, and 0.39 eV at most), and 12 vacancies' formation energies by 0.07 eV on average (2.3% of their size, and 0.29 eV at most). VASP in our DFT code's place moved 7 barriers by 0.01 eV on average (0.3% of their size, and 0.02 eV at most), and 4 vacancies' formation energies by 0.01 eV on average (0.3% of their size, and 0.02 eV at most). The search can miss a lower path or form. Of 53 routes that a test searched again, twice as hard and with other potentials, 4 ended with a saddle or a resting form over 0.1 eV lower, and 2 with one that much higher, by up to 23% of the barrier. Binding energies are less sure in proportion. The denser mesh moved 7 of them by 0.03 eV on average (9% of their size, and 0.06 eV at most), and the larger cells moved 10 by 0.04 eV (10%, and 0.14 eV at most).", "host": {"name": "ZrC", "structure": "rock salt", "space_group": "Fm-3m (225)", "r²SCAN lattice constants, Å": [4.712, 4.712, 4.712], "r²SCAN bulk modulus, GPa": 230, "supercell": "128 sites, at least 13.33 Å from their images", "formation energy, eV per atom": {"r²SCAN": -1.06, "PBEsol": -0.93, "RPBE": -0.92, "optB86b-vdW": -0.99}, "r²SCAN mean Bader charges, e": {"Zr": 2.0, "C": -2.0}, "r²SCAN chemical potentials, in eV from the pure elements'": {"Zr-rich (where C vacancies cost nothing)": {"Zr": -0.98, "C": -1.14}, "C-rich": {"Zr": -2.13, "C": 0.0}}}, "values": {"migration barrier, eV": {"r²SCAN": 2.66, "PBEsol": 2.56, "RPBE": 2.47, "optB86b-vdW": 2.67, "HSE06": 2.4}, "vacancy's formation energy, eV": {"against pure C": {"r²SCAN": 1.14, "PBEsol": 0.97, "RPBE": 0.88, "optB86b-vdW": 1.19}, "Zr-rich (where C vacancies cost nothing)": {"r²SCAN": 0.0, "PBEsol": 0.0, "RPBE": 0.0, "optB86b-vdW": 0.0}, "C-rich": {"r²SCAN": 1.14, "PBEsol": 0.97, "RPBE": 0.88, "optB86b-vdW": 1.19}}, "activation energy with equilibrium vacancies, eV": {"Zr-rich (where C vacancies cost nothing)": {"r²SCAN": 2.66, "PBEsol": 2.56, "RPBE": 2.47, "optB86b-vdW": 2.67}, "C-rich": {"r²SCAN": 3.67, "PBEsol": 3.41, "RPBE": 3.23, "optB86b-vdW": 3.73}}, "binding energy of the lowest pair, eV": {"r²SCAN": 0.13, "PBEsol": 0.13, "RPBE": 0.12, "optB86b-vdW": 0.12}, "activation energy at a fixed concentration of vacancies, eV": {"r²SCAN": 2.53, "PBEsol": 2.44, "RPBE": 2.35, "optB86b-vdW": 2.54}, "r²SCAN binding energy of a pair 5.77 Å apart, eV": 0.03, "the path's highest hop that moves the guest": {"in which": "the guest moves 1.96 Å", "its top over the lowest pair, eV": {"r²SCAN": 2.66, "PBEsol": 2.56, "RPBE": 2.47, "optB86b-vdW": 2.67, "HSE06": 2.4}}, "directions": "That barrier is for travel in all three dimensions.", "agreement": "r²SCAN, PBEsol, RPBE and optB86b-vdW put the migration barrier from 2.47 to 2.67 eV, a spread of 8% of r²SCAN's value."}, "rates": {"about": "Each is log₁₀ of a rate in s⁻¹, as ν exp(−E/kT) with that functional's energy. ν is 11 THz, the frequency in a sine-shaped well of the limiting hop's r²SCAN height, length and mass. That leaves out the entropy and the number of equivalent hops, which can add two or more decades, and an error of 0.1 eV is 0.75 decades at 400 °C.", "one pair's passages over the highest saddle": {"100 °C": {"r²SCAN": -22.8, "PBEsol": -21.6, "RPBE": -20.3, "optB86b-vdW": -23.0}, "400 °C": {"r²SCAN": -6.8, "PBEsol": -6.2, "RPBE": -5.5, "optB86b-vdW": -6.9}, "800 °C": {"r²SCAN": 0.6, "PBEsol": 1.0, "RPBE": 1.4, "optB86b-vdW": 0.5}}}, "the lowest form, in r²SCAN": {"form": "The guest is on a site of C, 0.06 Å from its centre. Empty site: C (3.3 Å from the guest).", "guest's nearest atoms' distances, Å": {"Zr": [2.49, 2.49, 2.5, 2.5, 2.53, 2.53]}, "guest's moment, μB": 0.0, "relaxation volume, Å³": 13.0, "atoms around the guest (x y z from it, Å)": "Zr 0.00 2.49 -0.16; Zr 0.00 -0.16 2.49; Zr 2.50 -0.03 -0.03; Zr -2.50 -0.04 -0.04; Zr 0.00 -0.04 -2.53; Zr 0.00 -2.53 -0.04; C 2.37 2.34 -0.03; C -2.37 -0.03 2.34; C 2.37 -0.03 2.34; C -2.37 2.34 -0.03; C 0.00 2.35 -2.38; C 0.00 -2.38 2.35; C -2.38 -2.41 -0.04; C -2.38 -0.04 -2.41; C 2.38 -0.04 -2.41; C 2.38 -2.41 -0.04; C 0.00 -2.41 -2.41"}, "the highest saddle, in r²SCAN": {"on a hop in which": "the guest moves 1.96 Å", "guest's nearest atoms' distances, Å": {"C": [2.09, 2.37], "Zr": [2.35, 2.36, 2.41]}, "guest's Bader charge, e": -0.36, "guest's Bader volume, Å³": 18.7, "guest's moment, μB": 0.0, "relaxation volume, Å³": 16.4, "atoms around the guest (x y z from it, Å)": "C -1.40 -0.56 1.45; Zr -2.04 -0.74 -0.90; Zr 0.90 -0.78 2.04; C -1.52 1.67 -0.69; Zr 0.83 2.09 -0.89; Zr -1.69 1.76 1.63; Zr 0.70 -3.03 -0.68; Zr 0.70 -0.57 -3.15; Zr 3.16 -0.56 -0.66; C -1.67 -2.96 -0.72; C 0.75 -2.95 1.71"}, "path": {"about": "Energies here are r²SCAN's with the quicker settings, over form A, which is the lowest with the final ones. These hops can be repeated without end, and each round advances the guest by 1.67 Å along [1 0 1] on average.", "forms": {"A": {"energy, eV": 0.0, "form": "The guest is on a site of C, 0.06 Å from its centre. Empty site: C (3.3 Å from the guest)."}, "B": {"energy, eV": 2.19, "form": "The guest lies off the sites, 2.01 Å from the nearest. Empty sites: C (2.0 Å from the guest), C (2.0 Å from the guest)."}}, "hops": [{"from": "A", "to": "B", "in which": "the guest moves 1.96 Å", "top, eV": 2.63}, {"from": "B", "to": "A", "in which": "the guest moves 1.96 Å", "top, eV": 2.63}, {"from": "A", "to": "A", "in which": "an atom of C moves 3.34 Å", "top, eV": 2.58}]}, "run_times": ["r²SCAN relaxation of the perfect supercell, in our DFT code (128 atoms): 56 s on 16 vCPUs (AMD EPYC).", "r²SCAN single points at the full cutoff, on the fine mesh with a search for lower electronic states, and on the coarse mesh, in our DFT code, 7 runs (127 to 128 atoms): 486 to 1,932 s each on 16 vCPUs (AMD EPYC, Intel Xeon).", "single points in PBEsol, RPBE, optB86b-vdW, in our DFT code, 4 runs (127 to 128 atoms): 83 to 1,574 s each on 8 vCPUs (AMD EPYC, AMD EPYC 9755, Intel Xeon).", "relaxations of a reference crystal or molecule in each functional, in our DFT code, 8 runs (2 to 8 atoms): 4 to 13 s each on 8 vCPUs (AMD EPYC).", "a search for forms and paths with the learned potential PET-OMat-S 1.0, which only proposes structures (127 atoms): 661 s on 8 vCPUs (Intel Xeon).", "a stretch of the search for the lowest path, which is many r²SCAN relaxations and elastic bands, in our DFT code, 3 runs (127 atoms): 2,386 to 2,910 s each on 16 vCPUs (Intel Xeon).", "single points in HSE06, in our DFT code (127 atoms): 41 s on one H100.", "a search for single sites' forms with the learned potential PET-OMat-S 1.0, which only proposes structures, 2 runs (127 to 128 atoms): 90 to 507 s each on 4 vCPUs (AMD EPYC).", "r²SCAN relaxations of one site, in our DFT code, 2 runs (127 to 128 atoms): 49 to 181 s each on 8 vCPUs (AMD EPYC, Intel Xeon)."]}